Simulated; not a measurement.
{"material": "amorphous SiO₂/largely crystalline HfO₂ with an oxide layer of 50% Ce and 50% Te", "family": "dipole layers between amorphous silica and largely crystalline hafnia", "design": {"dopant": "Ce", "codopant": "Te", "share": 50}, "added_cations_1e14_per_cm2": {"Ce": 3.63, "Te": 3.63}, "method": "Learned potentials made this structure. NEP89 quenched the two films, and PET-MAD relaxed them, and then, with every mass set to 25 u, melted the middle of the stack at 5000 K, held it at 3200 K for 4.5 ps, cooled it to 1400 K in 9 ps and then to 100 K, and relaxed it. r²SCAN at 500 eV (PAW, Γ point, dipole correction) then relaxed it for up to 12 steps, towards 0.12 eV/Å. Atoms tagged 0 stayed where the potentials put them, and those tagged 2 moved as one body. The undoped stacks' and crystalline oxides' values were calculated beforehand in the DFT code, with the same PAW files. A threshold shift is the vacuum step of a blank, which is the same stack with a layer of HfO₂, less this stack's.", "check_against_measurements": "This method missed its check: for six elements, differences between mean shifts were 0.32 V off, where 0.25 was allowed and predicting no change gives 0.44. That supports a large change's direction, and not its size. The other quantities are unchecked. No measured shift was compared for Ce. No measured shift was compared for Te.", "limits": "There is no silicon channel, gate metal or fixed charge, and the layer was put at the interface by hand. The potentials have no explicit long-range electrostatics. PET-MAD's energies favour large dipoles more than r²SCAN's do, so it probably exaggerates differences between layers. The slab's free faces can set its gap. The melt's height is fixed by an assumed volume for each oxide, which the added thickness mostly repeats.", "note": "This is one small glass. Its step scatters from glass to glass by 0.6 to 1.2 V, depending on the layer, so only the mean of many is a prediction. A state's shares are as the DFT code divides it among the atoms, and another division would give other shares.", "zero_of_the_shifts": "The blank only adds HfO₂ to HfO₂, which should shift nothing, yet its vacuum step lies 0.26 ± 0.05 V from that of the stack with no layer, for an unknown cause. So the zero of these shifts is unsure by about that much, and those from the blank were mostly more negative than the measured ones.", "threshold_shift_of_all_cells_V": {"mean": -0.607, "standard_error": 0.07, "cells": 121, "mean_from_the_stack_with_no_layer": -0.352}, "r2SCAN": {"vacuum_step_hafnia_less_silica_eV": -1.297, "slab_gap_eV": 1.223, "highest_filled_state_shares": {"Si": 0.03, "O": 0.68, "Hf": 0.0, "Te": 0.25, "Ce": 0.04}, "lowest_empty_state_shares": {"Si": 0.0, "O": 0.04, "Hf": 0.0, "Te": 0.0, "Ce": 0.96}, "threshold_shift_V": -0.635, "largest_force_left_eV_per_angstrom": 0.079, "dopants": {"Ce": {"effective_coordination_number": 4.4, "oxygen_bond_angstrom": 2.183, "share_of_its_oxygens_on_Si": 0.5, "share_of_its_oxygens_on_Hf": 0.38}, "Te": {"effective_coordination_number": 3.18, "oxygen_bond_angstrom": 1.92, "share_of_its_oxygens_on_Si": 0.42, "share_of_its_oxygens_on_Hf": 0.42}}, "Si_O_Si_bridges": 40, "oxygens_on_one_Si": 16, "O_O_bonds": 0}, "structure_from_the_learned_potentials": {"cell_angstrom": [10.5, 10.5, 30.0], "elements": "Si O O O O Si Si O O O Si O Si O O Si Si O Si Si O O O O O O O Si O O Si O O O O O O O Si O Si Si O O Si O Si O O O O Si O O O O Si O O O Si O O Si O O Si O O Si Si Si O Hf Hf O O O O O O O O Hf O Hf O O O O O Hf O Hf O Hf O O O O O Hf Hf O O Hf Hf O O O O O Hf Hf O O O O Hf Hf O O O O Hf Hf O O O O Hf Hf O O Hf Hf O Hf Hf O O O Hf O Te O O Te O O O O Ce O Te O Ce O Ce Ce O O O O O O O Te", "tags": "000001011011011100101010101100101100001101100101011011011110000110100100221222121111112221212121122121112212111222111122122112111222222112212211111111111111111111111111", "positions_angstrom": [[2.89, 8.423, 5.867], [7.888, 6.806, 6.215], [8.286, 2.009, 7.194], [9.665, 8.575, 5.719], [4.387, 8.602, 5.292], [2.334, 3.066, 14.616], [6.776, 9.222, 8.748], [2.414, 1.113, 9.583], [9.397, 4.304, 15.874], [8.072, 8.752, 7.885], [9.866, 7.36, 13.593], [8.219, 4.689, 10.639], [1.938, 3.24, 6.934], [6.681, 2.464, 10.613], [3.819, 9.111, 14.811], [9.079, 5.894, 9.976], [1.843, 8.073, 8.408], [3.144, 2.26, 6.454], [8.709, 1.364, 12.933], [1.388, 6.0, 6.409], [5.14, 5.93, 10.618], [4.971, 0.527, 5.702], [0.276, 7.712, 12.299], [1.742, 9.541, 5.51], [6.377, 4.3, 12.558], [8.966, 5.626, 8.403], [0.126, 5.913, 10.4], [4.552, 7.672, 14.756], [0.643, 9.047, 7.867], [0.4, 2.81, 6.63], [0.973, 1.946, 12.213], [2.182, 4.626, 6.171], [2.302, 6.092, 11.801], [6.077, 7.963, 15.482], [7.006, 9.18, 5.457], [5.868, 2.868, 6.146], [1.496, 6.551, 7.94], [10.315, 5.756, 6.111], [1.14, 6.956, 11.126], [7.022, 10.412, 9.81], [8.16, 8.385, 6.29], [3.506, 1.427, 10.774], [7.428, 0.6, 12.315], [10.125, 0.452, 6.239], [8.85, 5.644, 6.78], [2.54, 1.436, 12.087], [0.329, 9.528, 6.329], [1.788, 8.022, 10.03], [4.987, 1.571, 8.206], [8.526, 2.938, 12.501], [6.078, 8.003, 9.578], [9.874, 1.693, 7.211], [10.197, 0.94, 12.365], [4.799, 0.505, 11.079], [2.157, 7.042, 5.432], [6.139, 9.011, 12.005], [6.34, 10.456, 11.302], [0.743, 2.755, 10.804], [8.41, 7.293, 10.425], [5.635, 9.435, 7.622], [4.702, 1.822, 6.613], [6.578, 3.609, 8.508], [3.113, 8.473, 7.484], [7.418, 3.62, 11.52], [5.552, 0.067, 16.67], [1.97, 3.516, 8.519], [1.183, 2.189, 9.346], [10.328, 1.296, 8.696], [8.047, 4.34, 6.316], [5.604, 2.624, 9.37], [7.188, 3.207, 7.038], [5.518, 9.542, 6.008], [3.502, 2.134, 22.881], [0.001, 0.663, 24.274], [10.102, 8.756, 16.148], [6.997, 2.133, 22.885], [5.246, 4.621, 24.65], [5.252, 7.062, 24.701], [1.48, 8.542, 16.968], [5.253, 9.87, 24.647], [1.768, 3.849, 20.917], [2.008, 5.944, 17.585], [8.803, 8.617, 21.009], [1.811, 7.825, 18.969], [8.626, 1.33, 14.531], [10.401, 4.768, 20.567], [10.498, 4.661, 22.694], [10.496, 7.385, 22.888], [0.007, 9.912, 22.689], [8.72, 0.604, 20.301], [1.754, 9.867, 24.645], [4.96, 7.613, 19.39], [3.499, 4.662, 22.695], [3.704, 4.809, 20.601], [10.499, 2.136, 22.887], [6.91, 4.512, 20.597], [1.552, 8.709, 20.864], [3.5, 7.382, 22.891], [8.747, 4.621, 24.649], [8.471, 5.745, 20.06], [7.004, 7.38, 22.882], [1.924, 2.411, 19.048], [8.954, 7.459, 19.148], [6.169, 0.622, 19.358], [1.754, 1.809, 24.697], [3.502, 0.663, 24.272], [0.365, 5.571, 16.318], [8.746, 7.065, 24.708], [5.023, 6.166, 17.917], [8.187, 9.408, 16.701], [8.804, 3.441, 21.067], [3.506, 9.907, 22.69], [7.0, 5.915, 24.278], [8.748, 3.251, 23.176], [8.74, 1.627, 17.381], [2.83, 1.66, 15.222], [3.422, 3.852, 18.856], [10.326, 8.996, 18.829], [6.999, 0.665, 24.276], [8.749, 8.501, 23.173], [1.561, 3.945, 15.772], [1.747, 4.617, 24.649], [8.754, 9.874, 24.641], [5.2, 3.444, 21.086], [8.784, 2.274, 19.221], [1.749, 8.498, 23.173], [5.52, 5.923, 20.511], [6.116, 4.457, 15.746], [3.468, 3.904, 13.879], [5.247, 1.814, 24.704], [5.249, 3.253, 23.176], [5.253, 8.499, 23.174], [1.743, 7.06, 24.703], [7.0, 9.911, 22.692], [10.495, 5.913, 24.279], [7.07, 9.742, 20.543], [3.631, 1.184, 18.294], [1.75, 3.251, 23.174], [3.497, 5.913, 24.281], [0.5, 10.43, 15.537], [8.748, 1.814, 24.703], [7.001, 4.658, 22.694], [0.067, 10.027, 20.603], [4.884, 6.846, 13.403], [3.768, 5.226, 16.929], [5.376, 8.756, 21.04], [7.032, 8.249, 19.092], [5.446, 1.603, 17.961], [0.374, 6.968, 14.892], [1.014, 2.785, 13.606], [4.231, 2.883, 10.322], [3.58, 8.734, 18.483], [2.691, 10.274, 16.364], [3.166, 6.644, 19.993], [6.871, 9.72, 15.431], [9.566, 6.907, 17.246], [4.11, 5.09, 12.199], [0.327, 6.49, 19.718], [7.526, 4.825, 14.595], [10.207, 2.012, 15.965], [1.205, 1.523, 17.465], [1.138, 1.126, 20.275], [10.493, 3.483, 18.955], [8.794, 6.169, 13.404], [7.101, 3.274, 19.036], [3.648, 6.666, 15.654], [9.165, 8.643, 14.304], [6.554, 7.217, 11.257]]}, "structure_after_r2SCAN": {"cell_angstrom": [10.5, 10.5, 30.0], "elements": "Si O O O O Si Si O O O Si O Si O O Si Si O Si Si O O O O O O O Si O O Si O O O O O O O Si O Si Si O O Si O Si O O O O Si O O O O Si O O O Si O O Si O O Si O O Si Si Si O Hf Hf O O O O O O O O Hf O Hf O O O O O Hf O Hf O Hf O O O O O Hf Hf O O Hf Hf O O O O O Hf Hf O O O O Hf Hf O O O O Hf Hf O O O O Hf Hf O O Hf Hf O Hf Hf O O O Hf O Te O O Te O O O O Ce O Te O Ce O Ce Ce O O O O O O O Te", "tags": "000001011011011100101010101100101100001101100101011011011110000110100100221222121111112221212121122121112212111222111122122112111222222112212211111111111111111111111111", "positions_angstrom": [[2.89, 8.423, 5.867], [7.888, 6.806, 6.215], [8.286, 2.009, 7.194], [9.665, 8.575, 5.719], [4.387, 8.602, 5.292], [2.577, 2.78, 14.483], [6.776, 9.222, 8.748], [2.46, 1.083, 9.5], [9.813, 3.922, 15.991], [8.072, 8.752, 7.885], [10.089, 7.01, 13.676], [8.266, 4.679, 10.607], [1.938, 3.24, 6.934], [6.716, 2.434, 10.586], [3.963, 8.827, 14.876], [9.137, 5.878, 9.965], [1.843, 8.073, 8.408], [3.144, 2.26, 6.454], [8.803, 1.34, 12.886], [1.388, 6.0, 6.409], [5.45, 5.748, 10.605], [4.971, 0.527, 5.702], [0.457, 7.459, 12.379], [1.742, 9.541, 5.51], [6.548, 4.148, 12.622], [8.966, 5.626, 8.403], [0.189, 5.839, 10.354], [4.755, 7.438, 14.676], [0.643, 9.047, 7.867], [0.4, 2.81, 6.63], [1.043, 1.784, 12.181], [2.182, 4.626, 6.171], [2.45, 5.898, 11.622], [6.286, 7.708, 15.361], [7.006, 9.18, 5.457], [5.868, 2.868, 6.146], [1.496, 6.551, 7.94], [10.315, 5.756, 6.111], [1.254, 6.816, 11.093], [7.075, 10.406, 9.804], [8.16, 8.385, 6.29], [3.55, 1.338, 10.715], [7.478, 0.6, 12.346], [10.125, 0.452, 6.239], [8.85, 5.644, 6.78], [2.569, 1.214, 12.007], [0.329, 9.528, 6.329], [1.81, 7.98, 10.035], [4.987, 1.571, 8.206], [8.716, 2.86, 12.299], [6.134, 7.993, 9.61], [9.874, 1.693, 7.211], [10.267, 0.78, 12.384], [4.863, 0.455, 11.038], [2.157, 7.042, 5.432], [6.248, 8.999, 12.015], [6.409, 10.433, 11.306], [0.799, 2.648, 10.814], [8.499, 7.281, 10.444], [5.635, 9.435, 7.622], [4.702, 1.822, 6.613], [6.578, 3.609, 8.508], [3.113, 8.473, 7.484], [7.508, 3.574, 11.461], [5.866, -0.286, 16.648], [1.97, 3.516, 8.519], [1.214, 2.156, 9.325], [10.328, 1.296, 8.696], [8.047, 4.34, 6.316], [5.624, 2.608, 9.365], [7.188, 3.207, 7.038], [5.518, 9.542, 6.008], [3.93, 1.724, 22.931], [0.429, 0.254, 24.324], [10.377, 8.387, 16.245], [7.425, 1.724, 22.936], [5.674, 4.211, 24.701], [5.68, 6.652, 24.752], [1.802, 8.237, 17.012], [5.681, 9.461, 24.697], [2.194, 3.416, 20.965], [2.43, 5.632, 17.554], [9.217, 8.209, 21.072], [2.215, 7.452, 19.016], [8.746, 1.561, 14.484], [10.825, 4.372, 20.624], [10.926, 4.252, 22.744], [10.924, 6.975, 22.939], [0.435, 9.503, 22.74], [9.09, 0.187, 20.329], [2.182, 9.458, 24.695], [5.348, 7.229, 19.418], [3.927, 4.252, 22.746], [4.134, 4.4, 20.632], [10.927, 1.726, 22.938], [7.342, 4.057, 20.636], [1.955, 8.33, 20.898], [3.928, 6.973, 22.941], [9.175, 4.211, 24.7], [8.904, 5.331, 20.178], [7.432, 6.971, 22.933], [2.322, 2.065, 19.08], [9.354, 7.034, 19.244], [6.474, 0.137, 19.392], [2.182, 1.4, 24.748], [3.93, 0.254, 24.322], [0.747, 5.25, 16.352], [9.174, 6.656, 24.759], [5.377, 5.954, 17.794], [8.434, 9.004, 16.762], [9.257, 3.004, 21.111], [3.934, 9.498, 22.741], [7.428, 5.505, 24.328], [9.176, 2.841, 23.226], [9.195, 1.231, 17.405], [2.917, 1.331, 15.094], [3.827, 3.48, 18.888], [10.694, 8.6, 18.887], [7.427, 0.256, 24.327], [9.177, 8.091, 23.224], [1.968, 3.72, 15.68], [2.175, 4.208, 24.7], [9.182, 9.464, 24.692], [5.626, 3.03, 21.136], [9.277, 1.854, 19.261], [2.177, 8.089, 23.224], [5.96, 5.457, 20.382], [6.423, 4.247, 15.691], [3.715, 3.493, 13.641], [5.675, 1.404, 24.754], [5.677, 2.843, 23.226], [5.681, 8.089, 23.225], [2.171, 6.65, 24.754], [7.428, 9.501, 22.743], [10.923, 5.504, 24.329], [7.468, 9.323, 20.595], [3.992, 0.809, 18.315], [2.178, 2.842, 23.224], [3.925, 5.503, 24.331], [0.69, 10.097, 15.608], [9.176, 1.404, 24.753], [7.429, 4.249, 22.745], [0.445, 9.618, 20.659], [4.932, 6.831, 13.202], [4.182, 4.93, 16.85], [5.79, 8.313, 21.098], [7.45, 7.843, 19.159], [5.814, 1.159, 18.012], [0.658, 6.68, 14.951], [1.152, 2.608, 13.58], [4.253, 2.827, 10.326], [3.953, 8.371, 18.559], [2.934, 9.992, 16.386], [3.586, 6.243, 20.03], [7.204, 9.37, 15.43], [9.946, 6.54, 17.328], [4.286, 4.976, 12.155], [0.748, 6.09, 19.771], [7.935, 4.156, 14.579], [10.58, 1.704, 15.939], [1.609, 1.235, 17.449], [1.427, 0.75, 20.224], [10.927, 3.145, 18.977], [9.103, 5.754, 13.532], [7.582, 2.817, 19.088], [3.984, 6.241, 15.472], [9.358, 8.272, 14.414], [6.674, 7.193, 11.27]]}, "run_times": ["melt and quench of 2 cells with the learned potential PET-MAD, 64 runs (168 atoms): 3,313 to 7,117 s each on 4 vCPUs (AMD EPYC).", "r²SCAN relaxation, 127 runs (168 atoms): 425 to 18,325 s each on 16 vCPUs (AMD EPYC, Intel Xeon).", "HSE06 single point, 4 runs (168 atoms): 764 to 3,109 s each on 16 vCPUs (AMD EPYC, Intel Xeon)."]}